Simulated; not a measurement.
{"material": "amorphous Dy₀.₇Hf₀.₃O₁.₆₅ on GaN", "family": "amorphous insulators on GaN and silicon carbide", "design": {"channel": "GaN", "host": "Dy", "guest": "Hf", "share": 0.3, "nitrogen": 0}, "what": "one periodic stack of amorphous Dy₀.₇Hf₀.₃O₁.₆₅ and GaN(0001), with two interfaces", "formula": "Dy28Ga120Hf12H18N120O75", "method": "Quenched from the melt with the learned potential PET-MAD, and partly relaxed in r²SCAN (our DFT code) with the channel's inner planes held. The barriers use this stack's line-up, HSE06 edges for the channel, and dielectric-dependent PBE0 edges for the vibrating glass. The channel is two mirrored halves, whose backs are capped with hydrogen and face each other across a gap.", "check_against_measurements": {"summary": "Barriers for holes were compared with 18 photoemission values from three groups, mostly of simple oxides on GaN. A change of insulator within one group's values was 0.63 eV off, against 1.03 eV for predicting no change, but among the metal oxides alone it was hardly better than predicting no change. Barriers for electrons failed the same check (1.6 eV off, no better than no change), and oxynitrides, the interface's own dipole and the other properties are unchecked.", "properties": {"barrier for holes": {"bar": "missed, with an error in a change of 0.63 eV, where 0.5 was allowed and predicting no change gives 1.03", "least_change_taken_as_resolved": "0.65 eV"}}, "failed": {"barrier for electrons": "an error in a change of 1.63 eV, against a bar of 0.50 and 1.60 for predicting no change"}}, "known_limit": "Against 12 measured cases on GaN and SiC, ten of this method's conduction edges were within about 0.8 eV, as often high as low. MgO's was about 3 eV too low, and that of an oxide of Al and Ti 1.5 eV too high. So a change in the barrier for electrons between insulators was no better than predicting none. Where our DFT code holds a lanthanide's 4f shell in the core, it uses pslibrary's PAW files with an added f projector. That projector was set by agreement with VASP, so a repeat in VASP isn't wholly independent.", "caveats": ["The learned potential treated Dy as Y. DFT has Dy with its 4f shell in the core, so the edges leave out any 4f levels.", "By our own rule, a cell is partly crystallised if its cations' strongest Bragg peak is over half a perfect crystal's. Glassy ones have 0.15 to 0.4 of it, and some lie between.", "The hybrid's gaps of these glasses can miss those of real films by about 2 eV either way. Silica's is 9.9 eV against a measured 8.9 (Afanas'ev and Stesmans, 2000), and MgO's barriers on GaN are 2.3 eV for holes and 0.1 for electrons, against a measured 1.2 and 2.8 (Supardan and colleagues, 2019)."], "quench_ps": 13.8, "partly_crystallised": false, "strongest_bragg_peak_of_the_cations": 0.351, "barriers_ev": {"electrons": 1.096, "holes": 1.619}, "r2scan_gap_at_one_k_point_ev": 1.651, "largest_force_left_ev_angstrom": 0.125, "structure_from_learned_potential": {"lattice_angstrom": [[9.567, 5.524, 0.0], [-9.567, 5.524, 0.0], [0.0, 0.0, 45.311]], "sites_fractional": [["Ga", 0.0063, 0.5058, 0.6172], ["Ga", 0.1729, 0.8356, 0.6163], ["Ga", 0.0043, 0.0045, 0.6169], ["Ga", 0.1719, 0.3386, 0.6192], ["Ga", 0.3389, 0.6691, 0.6205], ["Ga", 0.334, 0.1676, 0.6193], ["Ga", 0.5071, 0.5028, 0.6183], ["Ga", 0.6679, 0.8346, 0.6174], ["Ga", 0.5038, 0.0046, 0.6212], ["Ga", 0.6757, 0.3378, 0.6194], ["Ga", 0.84, 0.6768, 0.6182], ["Ga", 0.8408, 0.1742, 0.6198], ["N", 0.1743, 0.6689, 0.6042], ["N", 0.3394, 0.0041, 0.6048], ["N", 0.171, 0.1719, 0.6046], ["N", 0.3398, 0.5047, 0.6055], ["N", 0.5009, 0.8371, 0.6058], ["N", 0.5053, 0.333, 0.6057], ["N", 0.6708, 0.6698, 0.6038], ["N", 0.8357, 0.0047, 0.6051], ["N", 0.6716, 0.1696, 0.6059], ["N", 0.8379, 0.5065, 0.6053], ["N", 0.0069, 0.8387, 0.6039], ["N", 0.0061, 0.3389, 0.6044], ["Ga", 0.1681, 0.6666, 0.5614], ["Ga", 0.335, 0.0011, 0.5619], ["Ga", 0.1678, 0.1678, 0.5617], ["Ga", 0.334, 0.5009, 0.5622], ["Ga", 0.4993, 0.8338, 0.5623], ["Ga", 0.5007, 0.3329, 0.5622], ["Ga", 0.6669, 0.6668, 0.5613], ["Ga", 0.8335, 0.001, 0.5618], ["Ga", 0.6671, 0.1666, 0.5624], ["Ga", 0.8335, 0.5006, 0.5618], ["Ga", 0.0006, 0.8338, 0.5611], ["Ga", 0.0008, 0.3336, 0.5617], ["N", 0.0, 0.5, 0.5478], ["N", 0.1667, 0.8333, 0.5478], ["N", 0.0, 0.0, 0.5478], ["N", 0.1667, 0.3333, 0.5478], ["N", 0.3333, 0.6667, 0.5478], ["N", 0.3333, 0.1667, 0.5478], ["N", 0.5, 0.5, 0.5478], ["N", 0.6667, 0.8333, 0.5478], ["N", 0.5, 0.0, 0.5478], ["N", 0.6667, 0.3333, 0.5478], ["N", 0.8333, 0.6667, 0.5478], ["N", 0.8333, 0.1667, 0.5478], ["Ga", 0.0, 0.5, 0.5046], ["Ga", 0.1667, 0.8333, 0.5046], ["Ga", 0.0, 0.0, 0.5046], ["Ga", 0.1667, 0.3333, 0.5046], ["Ga", 0.3333, 0.6667, 0.5046], ["Ga", 0.3333, 0.1667, 0.5046], ["Ga", 0.5, 0.5, 0.5046], ["Ga", 0.6667, 0.8333, 0.5046], ["Ga", 0.5, 0.0, 0.5046], ["Ga", 0.6667, 0.3333, 0.5046], ["Ga", 0.8333, 0.6667, 0.5046], ["Ga", 0.8333, 0.1667, 0.5046], ["N", 0.1667, 0.6667, 0.4905], ["N", 0.3333, 1.0, 0.4905], ["N", 0.1667, 0.1667, 0.4905], ["N", 0.3333, 0.5, 0.4905], ["N", 0.5, 0.8333, 0.4905], ["N", 0.5, 0.3333, 0.4905], ["N", 0.6667, 0.6667, 0.4905], ["N", 0.8333, 1.0, 0.4905], ["N", 0.6667, 0.1667, 0.4905], ["N", 0.8333, 0.5, 0.4905], ["N", 0.0, 0.8333, 0.4905], ["N", 1.0, 0.3333, 0.4905], ["Ga", 0.1667, 0.6667, 0.4473], ["Ga", 0.3333, 1.0, 0.4473], ["Ga", 0.1667, 0.1667, 0.4473], ["Ga", 0.3333, 0.5, 0.4473], ["Ga", 0.5, 0.8333, 0.4473], ["Ga", 0.5, 0.3333, 0.4473], ["Ga", 0.6667, 0.6667, 0.4473], ["Ga", 0.8333, 1.0, 0.4473], ["Ga", 0.6667, 0.1667, 0.4473], ["Ga", 0.8333, 0.5, 0.4473], ["Ga", 0.0, 0.8333, 0.4473], ["Ga", 1.0, 0.3333, 0.4473], ["N", 0.0, 0.5, 0.4331], ["N", 0.1667, 0.8333, 0.4331], ["N", 0.0, 0.0, 0.4331], ["N", 0.1667, 0.3333, 0.4331], ["N", 0.3333, 0.6667, 0.4331], ["N", 0.3333, 0.1667, 0.4331], ["N", 0.5, 0.5, 0.4331], ["N", 0.6667, 0.8333, 0.4331], ["N", 0.5, 0.0, 0.4331], ["N", 0.6667, 0.3333, 0.4331], ["N", 0.8333, 0.6667, 0.4331], ["N", 0.8333, 0.1667, 0.4331], ["Ga", 0.0, 0.5, 0.3899], ["Ga", 0.1667, 0.8333, 0.3899], ["Ga", 0.0, 0.0, 0.3899], ["Ga", 0.1667, 0.3333, 0.3899], ["Ga", 0.3333, 0.6667, 0.3899], ["Ga", 0.3333, 0.1667, 0.3899], ["Ga", 0.5, 0.5, 0.3899], ["Ga", 0.6667, 0.8333, 0.3899], ["Ga", 0.5, 0.0, 0.3899], ["Ga", 0.6667, 0.3333, 0.3899], ["Ga", 0.8333, 0.6667, 0.3899], ["Ga", 0.8333, 0.1667, 0.3899], ["N", 0.1667, 0.6667, 0.3758], ["N", 0.3333, 1.0, 0.3758], ["N", 0.1667, 0.1667, 0.3758], ["N", 0.3333, 0.5, 0.3758], ["N", 0.5, 0.8333, 0.3758], ["N", 0.5, 0.3333, 0.3758], ["N", 0.6667, 0.6667, 0.3758], ["N", 0.8333, 1.0, 0.3758], ["N", 0.6667, 0.1667, 0.3758], ["N", 0.8333, 0.5, 0.3758], ["N", 0.0, 0.8333, 0.3758], ["N", 1.0, 0.3333, 0.3758], ["H", 0.3333, 1.0, 0.3533], ["H", 0.1667, 0.1667, 0.3533], ["H", 0.3333, 0.5, 0.3533], ["H", 0.5, 0.8333, 0.3533], ["H", 0.6667, 0.6667, 0.3533], ["H", 0.6667, 0.1667, 0.3533], ["H", 0.8333, 0.5, 0.3533], ["H", 0.0, 0.8333, 0.3533], ["H", 1.0, 0.3333, 0.3533], ["Ga", 0.9957, 0.4928, 0.9988], ["Ga", 0.1643, 0.8334, 0.0003], ["Ga", 0.9974, 0.0016, 0.0008], ["Ga", 0.1731, 0.3396, 0.9988], ["Ga", 0.3221, 0.6691, 0.9991], ["Ga", 0.3298, 0.1645, 0.9995], ["Ga", 0.5, 0.501, 0.0001], ["Ga", 0.6625, 0.8265, 0.0009], ["Ga", 0.4983, 0.9967, 0.9995], ["Ga", 0.6647, 0.3311, 0.9988], ["Ga", 0.8381, 0.6672, 0.998], ["Ga", 0.8307, 0.1641, 0.9993], ["N", 0.1554, 0.6633, 0.0145], ["N", 0.3328, 0.9988, 0.0139], ["N", 0.1668, 0.1692, 0.014], ["N", 0.3352, 0.5064, 0.014], ["N", 0.4951, 0.83, 0.0142], ["N", 0.4978, 0.3309, 0.0131], ["N", 0.6703, 0.664, 0.0141], ["N", 0.8291, 0.998, 0.0141], ["N", 0.6653, 0.1659, 0.0136], ["N", 0.8307, 0.4962, 0.0133], ["N", 0.9984, 0.8351, 0.0142], ["N", 0.9996, 0.3296, 0.0133], ["Ga", 0.1651, 0.666, 0.0572], ["Ga", 0.3335, 0.9999, 0.057], ["Ga", 0.1671, 0.1675, 0.057], ["Ga", 0.3337, 0.5012, 0.0569], ["Ga", 0.499, 0.8326, 0.057], ["Ga", 0.5, 0.3329, 0.0567], ["Ga", 0.6678, 0.6662, 0.057], ["Ga", 0.8328, 0.0, 0.0572], ["Ga", 0.6667, 0.1668, 0.0568], ["Ga", 0.8332, 0.4997, 0.0565], ["Ga", 0.9994, 0.8331, 0.0571], ["Ga", 0.0002, 0.333, 0.0567], ["N", 0.0, 0.5, 0.0714], ["N", 0.1667, 0.8333, 0.0714], ["N", 0.0, 0.0, 0.0714], ["N", 0.1667, 0.3333, 0.0714], ["N", 0.3333, 0.6667, 0.0714], ["N", 0.3333, 0.1667, 0.0714], ["N", 0.5, 0.5, 0.0714], ["N", 0.6667, 0.8333, 0.0714], ["N", 0.5, 0.0, 0.0714], ["N", 0.6667, 0.3333, 0.0714], ["N", 0.8333, 0.6667, 0.0714], ["N", 0.8333, 0.1667, 0.0714], ["Ga", 0.0, 0.5, 0.1146], ["Ga", 0.1667, 0.8333, 0.1146], ["Ga", 0.0, 0.0, 0.1146], ["Ga", 0.1667, 0.3333, 0.1146], ["Ga", 0.3333, 0.6667, 0.1146], ["Ga", 0.3333, 0.1667, 0.1146], ["Ga", 0.5, 0.5, 0.1146], ["Ga", 0.6667, 0.8333, 0.1146], ["Ga", 0.5, 0.0, 0.1146], ["Ga", 0.6667, 0.3333, 0.1146], ["Ga", 0.8333, 0.6667, 0.1146], ["Ga", 0.8333, 0.1667, 0.1146], ["N", 0.1667, 0.6667, 0.1288], ["N", 0.3333, 1.0, 0.1288], ["N", 0.1667, 0.1667, 0.1288], ["N", 0.3333, 0.5, 0.1288], ["N", 0.5, 0.8333, 0.1288], ["N", 0.5, 0.3333, 0.1288], ["N", 0.6667, 0.6667, 0.1288], ["N", 0.8333, 1.0, 0.1288], ["N", 0.6667, 0.1667, 0.1288], ["N", 0.8333, 0.5, 0.1288], ["N", 0.0, 0.8333, 0.1288], ["N", 1.0, 0.3333, 0.1288], ["Ga", 0.1667, 0.6667, 0.172], ["Ga", 0.3333, 1.0, 0.172], ["Ga", 0.1667, 0.1667, 0.172], ["Ga", 0.3333, 0.5, 0.172], ["Ga", 0.5, 0.8333, 0.172], ["Ga", 0.5, 0.3333, 0.172], ["Ga", 0.6667, 0.6667, 0.172], ["Ga", 0.8333, 1.0, 0.172], ["Ga", 0.6667, 0.1667, 0.172], ["Ga", 0.8333, 0.5, 0.172], ["Ga", 0.0, 0.8333, 0.172], ["Ga", 1.0, 0.3333, 0.172], ["N", 0.0, 0.5, 0.1861], ["N", 0.1667, 0.8333, 0.1861], ["N", 0.0, 0.0, 0.1861], ["N", 0.1667, 0.3333, 0.1861], ["N", 0.3333, 0.6667, 0.1861], ["N", 0.3333, 0.1667, 0.1861], ["N", 0.5, 0.5, 0.1861], ["N", 0.6667, 0.8333, 0.1861], ["N", 0.5, 0.0, 0.1861], ["N", 0.6667, 0.3333, 0.1861], ["N", 0.8333, 0.6667, 0.1861], ["N", 0.8333, 0.1667, 0.1861], ["Ga", 0.0, 0.5, 0.2293], ["Ga", 0.1667, 0.8333, 0.2293], ["Ga", 0.0, 0.0, 0.2293], ["Ga", 0.1667, 0.3333, 0.2293], ["Ga", 0.3333, 0.6667, 0.2293], ["Ga", 0.3333, 0.1667, 0.2293], ["Ga", 0.5, 0.5, 0.2293], ["Ga", 0.6667, 0.8333, 0.2293], ["Ga", 0.5, 0.0, 0.2293], ["Ga", 0.6667, 0.3333, 0.2293], ["Ga", 0.8333, 0.6667, 0.2293], ["Ga", 0.8333, 0.1667, 0.2293], ["N", 0.1667, 0.6667, 0.2434], ["N", 0.3333, 1.0, 0.2434], ["N", 0.1667, 0.1667, 0.2434], ["N", 0.3333, 0.5, 0.2434], ["N", 0.5, 0.8333, 0.2434], ["N", 0.5, 0.3333, 0.2434], ["N", 0.6667, 0.6667, 0.2434], ["N", 0.8333, 1.0, 0.2434], ["N", 0.6667, 0.1667, 0.2434], ["N", 0.8333, 0.5, 0.2434], ["N", 0.0, 0.8333, 0.2434], ["N", 1.0, 0.3333, 0.2434], ["H", 0.3333, 1.0, 0.2659], ["H", 0.1667, 0.1667, 0.2659], ["H", 0.3333, 0.5, 0.2659], ["H", 0.5, 0.8333, 0.2659], ["H", 0.6667, 0.6667, 0.2659], ["H", 0.6667, 0.1667, 0.2659], ["H", 0.8333, 0.5, 0.2659], ["H", 0.0, 0.8333, 0.2659], ["H", 1.0, 0.3333, 0.2659], ["O", 0.4795, 0.1699, 0.7761], ["O", 0.8237, 0.1579, 0.9573], ["Dy", 0.0607, 0.1434, 0.8209], ["O", 0.0084, 0.0218, 0.9599], ["O", 0.5147, 0.3284, 0.9004], ["Dy", 0.4045, 0.8093, 0.8704], ["O", 0.1935, 0.3624, 0.9587], ["Dy", 0.3649, 0.1142, 0.8199], ["O", 0.5141, 0.4415, 0.7739], ["O", 0.2881, 0.4603, 0.8971], ["O", 0.8035, 0.8188, 0.7803], ["O", 0.1982, 0.0919, 0.7863], ["O", 0.0031, 0.9817, 0.713], ["O", 0.0173, 0.5257, 0.6584], ["Dy", 0.7692, 0.0966, 0.7452], ["O", 0.6627, 0.3254, 0.9562], ["O", 0.7629, 0.9838, 0.7045], ["O", 0.7035, 0.3476, 0.6619], ["O", 0.3329, 0.8182, 0.7153], ["O", 0.2386, 0.37, 0.7826], ["Dy", 0.5372, 0.8703, 0.6912], ["O", 0.8602, 0.6569, 0.9578], ["Dy", 0.0464, 0.659, 0.932], ["O", 0.8424, 0.3208, 0.7714], ["O", 0.9558, 0.3081, 0.8988], ["O", 0.8416, 0.7086, 0.6583], ["Dy", 0.306, 0.2778, 0.8809], ["O", 0.7281, 0.7067, 0.7116], ["Dy", 0.674, 0.8465, 0.8169], ["Dy", 0.0111, 0.9497, 0.7602], ["O", 0.9728, 0.4623, 0.9574], ["Hf", 0.1532, 0.8837, 0.8704], ["O", 0.8335, 0.4822, 0.9065], ["O", 0.6662, 0.6501, 0.8271], ["O", 0.1786, 0.8225, 0.657], ["Dy", 0.3307, 0.2707, 0.754], ["O", 0.0621, 0.7556, 0.7123], ["Hf", 0.181, 0.6833, 0.6852], ["O", 0.5004, 0.7979, 0.9104], ["O", 0.1552, 0.5955, 0.7662], ["O", 0.6507, 0.8152, 0.9607], ["Dy", 0.7737, 0.1198, 0.8693], ["Dy", 0.6588, 0.4381, 0.863], ["O", 0.0773, 0.5195, 0.713], ["O", 0.5153, 0.0029, 0.9588], ["Hf", 0.6444, 0.9535, 0.9355], ["Dy", 0.0287, 0.1817, 0.6886], ["O", 0.4414, 0.6411, 0.7234], ["Dy", 0.6733, 0.5232, 0.9328], ["Dy", 0.699, 0.5303, 0.686], ["O", 0.5539, 0.9158, 0.747], ["O", 0.3194, 0.0747, 0.7216], ["Dy", 0.5023, 0.1941, 0.6865], ["Hf", 0.4274, 0.0131, 0.7478], ["Dy", 0.6643, 0.3647, 0.758], ["Hf", 0.8893, 0.3727, 0.6864], ["O", 0.5058, 0.5072, 0.9596], ["Hf", 0.8518, 0.3489, 0.817], ["Hf", 0.9899, 0.6179, 0.7438], ["Dy", 0.172, 0.7168, 0.8123], ["Dy", 0.161, 0.9672, 0.6863], ["Dy", 0.8324, 0.8365, 0.8846], ["O", 0.7106, 0.2707, 0.8494], ["Dy", 0.3593, 0.4702, 0.6892], ["O", 0.4879, 0.6897, 0.7849], ["O", 0.1827, 0.3436, 0.6597], ["O", 0.5188, 0.4943, 0.6585], ["O", 0.1524, 0.8426, 0.9594], ["O", 0.2038, 0.3115, 0.7208], ["O", 0.32, 0.146, 0.6599], ["O", 0.9587, 0.12, 0.7685], ["O", 0.9983, 0.7561, 0.8378], ["O", 0.6618, 0.1408, 0.9093], ["Dy", 0.4807, 0.147, 0.9296], ["O", 0.3243, 0.6385, 0.8383], ["O", 0.1879, 0.0671, 0.8494], ["O", 0.3057, 0.9063, 0.8403], ["O", 0.2966, 0.003, 0.9021], ["O", 0.6081, 0.1584, 0.7252], ["O", 0.8697, 0.9508, 0.8422], ["O", 0.8013, 0.5926, 0.7601], ["O", 0.0316, 0.5042, 0.8279], ["O", 0.8172, 0.4614, 0.7162], ["O", 0.9021, 0.2055, 0.8278], ["O", 0.2772, 0.6669, 0.9598], ["Hf", 0.8444, 0.6771, 0.8064], ["O", 0.5135, 0.3801, 0.7145], ["Dy", 0.1367, 0.4712, 0.8683], ["Dy", 0.3956, 0.4875, 0.8168], ["O", 0.3378, 0.6674, 0.6634], ["O", 0.0014, 0.0034, 0.6579], ["O", 0.5981, 0.9409, 0.847], ["O", 0.5104, 0.0158, 0.6623], ["O", 0.685, 0.623, 0.8902], ["Dy", 0.6213, 0.6444, 0.7537], ["Dy", 0.0267, 0.206, 0.9338], ["Dy", 0.378, 0.5775, 0.9373], ["O", 0.923, 0.2592, 0.7169], ["O", 0.1297, 0.1275, 0.9065], ["O", 0.0139, 0.8332, 0.9047], ["O", 0.8757, 0.2165, 0.6596], ["O", 0.7609, 0.4727, 0.8115], ["O", 0.8035, 0.9945, 0.9056], ["Dy", 0.0786, 0.3627, 0.7551], ["O", 0.1691, 0.7021, 0.8848], ["O", 0.0359, 0.761, 0.7783], ["Hf", 0.1454, 0.9956, 0.9363], ["O", 0.4506, 0.3295, 0.8389], ["Hf", 0.8202, 0.324, 0.93], ["Hf", 0.3697, 0.7194, 0.756], ["Hf", 0.8247, 0.8604, 0.6837], ["O", 0.6605, 0.8272, 0.658], ["O", 0.317, 0.1409, 0.9583], ["O", 0.3356, 0.8639, 0.7785], ["O", 0.2, 0.3348, 0.8441]]}, "structure_after_r2scan": {"lattice_angstrom": [[9.567, 5.524, 0.0], [-9.567, 5.524, 0.0], [0.0, 0.0, 45.311]], "sites_fractional": [["Ga", 0.0047, 0.5047, 0.6177], ["Ga", 0.1718, 0.8345, 0.6171], ["Ga", 0.0031, 0.0033, 0.6174], ["Ga", 0.1707, 0.3378, 0.6196], ["Ga", 0.3373, 0.6676, 0.6211], ["Ga", 0.3323, 0.1663, 0.62], ["Ga", 0.5063, 0.5013, 0.619], ["Ga", 0.6664, 0.8332, 0.6178], ["Ga", 0.5027, 0.0037, 0.6216], ["Ga", 0.6742, 0.3362, 0.6198], ["Ga", 0.8389, 0.6759, 0.6188], ["Ga", 0.8398, 0.1731, 0.6201], ["N", 0.1732, 0.6679, 0.6047], ["N", 0.3381, 0.0031, 0.6052], ["N", 0.1698, 0.171, 0.6049], ["N", 0.3393, 0.5039, 0.6058], ["N", 0.4994, 0.836, 0.6061], ["N", 0.5039, 0.3315, 0.606], ["N", 0.6696, 0.6685, 0.6042], ["N", 0.8346, 0.0034, 0.6053], ["N", 0.6706, 0.1686, 0.6061], ["N", 0.8366, 0.5055, 0.6056], ["N", 0.0061, 0.8378, 0.6042], ["N", 0.0051, 0.3382, 0.6046], ["Ga", 0.1681, 0.6666, 0.5617], ["Ga", 0.3348, 0.0011, 0.5621], ["Ga", 0.1676, 0.1677, 0.5619], ["Ga", 0.334, 0.5009, 0.5624], ["Ga", 0.499, 0.8337, 0.5625], ["Ga", 0.5005, 0.3327, 0.5624], ["Ga", 0.6668, 0.6666, 0.5616], ["Ga", 0.8333, 0.0009, 0.562], ["Ga", 0.6669, 0.1665, 0.5626], ["Ga", 0.8333, 0.5006, 0.562], ["Ga", 0.0006, 0.8337, 0.5614], ["Ga", 0.0007, 0.3336, 0.5618], ["N", 0.0, 0.5, 0.5478], ["N", 0.1667, 0.8333, 0.5478], ["N", 0.0, 0.0, 0.5478], ["N", 0.1667, 0.3333, 0.5478], ["N", 0.3333, 0.6667, 0.5478], ["N", 0.3333, 0.1667, 0.5478], ["N", 0.5, 0.5, 0.5478], ["N", 0.6667, 0.8333, 0.5478], ["N", 0.5, 0.0, 0.5478], ["N", 0.6667, 0.3333, 0.5478], ["N", 0.8333, 0.6667, 0.5478], ["N", 0.8333, 0.1667, 0.5478], ["Ga", 0.0, 0.5, 0.5046], ["Ga", 0.1667, 0.8333, 0.5046], ["Ga", 0.0, 0.0, 0.5046], ["Ga", 0.1667, 0.3333, 0.5046], ["Ga", 0.3333, 0.6667, 0.5046], ["Ga", 0.3333, 0.1667, 0.5046], ["Ga", 0.5, 0.5, 0.5046], ["Ga", 0.6667, 0.8333, 0.5046], ["Ga", 0.5, 0.0, 0.5046], ["Ga", 0.6667, 0.3333, 0.5046], ["Ga", 0.8333, 0.6667, 0.5046], ["Ga", 0.8333, 0.1667, 0.5046], ["N", 0.1667, 0.6667, 0.4905], ["N", 0.3333, 1.0, 0.4905], ["N", 0.1667, 0.1667, 0.4905], ["N", 0.3333, 0.5, 0.4905], ["N", 0.5, 0.8333, 0.4905], ["N", 0.5, 0.3333, 0.4905], ["N", 0.6667, 0.6667, 0.4905], ["N", 0.8333, 1.0, 0.4905], ["N", 0.6667, 0.1667, 0.4905], ["N", 0.8333, 0.5, 0.4905], ["N", 0.0, 0.8333, 0.4905], ["N", 1.0, 0.3333, 0.4905], ["Ga", 0.1667, 0.6667, 0.4473], ["Ga", 0.3333, 1.0, 0.4473], ["Ga", 0.1667, 0.1667, 0.4473], ["Ga", 0.3333, 0.5, 0.4473], ["Ga", 0.5, 0.8333, 0.4473], ["Ga", 0.5, 0.3333, 0.4473], ["Ga", 0.6667, 0.6667, 0.4473], ["Ga", 0.8333, 1.0, 0.4473], ["Ga", 0.6667, 0.1667, 0.4473], ["Ga", 0.8333, 0.5, 0.4473], ["Ga", 0.0, 0.8333, 0.4473], ["Ga", 1.0, 0.3333, 0.4473], ["N", 0.0, 0.5, 0.4331], ["N", 0.1667, 0.8333, 0.4331], ["N", 0.0, 0.0, 0.4331], ["N", 0.1667, 0.3333, 0.4331], ["N", 0.3333, 0.6667, 0.4331], ["N", 0.3333, 0.1667, 0.4331], ["N", 0.5, 0.5, 0.4331], ["N", 0.6667, 0.8333, 0.4331], ["N", 0.5, 0.0, 0.4331], ["N", 0.6667, 0.3333, 0.4331], ["N", 0.8333, 0.6667, 0.4331], ["N", 0.8333, 0.1667, 0.4331], ["Ga", 0.0, 0.5, 0.3899], ["Ga", 0.1667, 0.8333, 0.3899], ["Ga", 0.0, 0.0, 0.3899], ["Ga", 0.1667, 0.3333, 0.3899], ["Ga", 0.3333, 0.6667, 0.3899], ["Ga", 0.3333, 0.1667, 0.3899], ["Ga", 0.5, 0.5, 0.3899], ["Ga", 0.6667, 0.8333, 0.3899], ["Ga", 0.5, 0.0, 0.3899], ["Ga", 0.6667, 0.3333, 0.3899], ["Ga", 0.8333, 0.6667, 0.3899], ["Ga", 0.8333, 0.1667, 0.3899], ["N", 0.1667, 0.6667, 0.3758], ["N", 0.3333, 1.0, 0.3758], ["N", 0.1667, 0.1667, 0.3758], ["N", 0.3333, 0.5, 0.3758], ["N", 0.5, 0.8333, 0.3758], ["N", 0.5, 0.3333, 0.3758], ["N", 0.6667, 0.6667, 0.3758], ["N", 0.8333, 1.0, 0.3758], ["N", 0.6667, 0.1667, 0.3758], ["N", 0.8333, 0.5, 0.3758], ["N", 0.0, 0.8333, 0.3758], ["N", 1.0, 0.3333, 0.3758], ["H", 0.3333, 1.0, 0.3533], ["H", 0.1667, 0.1667, 0.3533], ["H", 0.3333, 0.5, 0.3533], ["H", 0.5, 0.8333, 0.3533], ["H", 0.6667, 0.6667, 0.3533], ["H", 0.6667, 0.1667, 0.3533], ["H", 0.8333, 0.5, 0.3533], ["H", 0.0, 0.8333, 0.3533], ["H", 1.0, 0.3333, 0.3533], ["Ga", 0.9937, 0.4907, 0.9985], ["Ga", 0.1619, 0.8309, 0.0], ["Ga", 0.9956, 0.001, 0.0014], ["Ga", 0.1705, 0.3367, 0.0003], ["Ga", 0.3209, 0.6667, 0.9994], ["Ga", 0.3272, 0.1622, 0.9997], ["Ga", 0.4975, 0.5003, 0.0004], ["Ga", 0.6619, 0.8264, 0.0013], ["Ga", 0.4972, 0.9942, 0.9996], ["Ga", 0.6624, 0.3291, 0.999], ["Ga", 0.8353, 0.6649, 0.9984], ["Ga", 0.8286, 0.1615, 0.9989], ["N", 0.1533, 0.6616, 0.0144], ["N", 0.3312, 0.9966, 0.0136], ["N", 0.1657, 0.1672, 0.0146], ["N", 0.3334, 0.5047, 0.0146], ["N", 0.4937, 0.8282, 0.0143], ["N", 0.4959, 0.3295, 0.013], ["N", 0.6684, 0.6628, 0.0143], ["N", 0.8279, 0.9977, 0.0145], ["N", 0.6639, 0.1641, 0.0134], ["N", 0.8291, 0.4942, 0.0134], ["N", 0.9966, 0.8338, 0.0141], ["N", 0.9969, 0.3278, 0.0134], ["Ga", 0.1646, 0.6657, 0.0571], ["Ga", 0.3332, 0.9994, 0.0569], ["Ga", 0.167, 0.1672, 0.0573], ["Ga", 0.3336, 0.5011, 0.0572], ["Ga", 0.4987, 0.8325, 0.0571], ["Ga", 0.4997, 0.3328, 0.0567], ["Ga", 0.6675, 0.6661, 0.0571], ["Ga", 0.8327, 0.0002, 0.0573], ["Ga", 0.6665, 0.1665, 0.0567], ["Ga", 0.8331, 0.4994, 0.0565], ["Ga", 0.9992, 0.8329, 0.057], ["Ga", 0.9996, 0.3328, 0.0567], ["N", 0.0, 0.5, 0.0714], ["N", 0.1667, 0.8333, 0.0714], ["N", 0.0, 0.0, 0.0714], ["N", 0.1667, 0.3333, 0.0714], ["N", 0.3333, 0.6667, 0.0714], ["N", 0.3333, 0.1667, 0.0714], ["N", 0.5, 0.5, 0.0714], ["N", 0.6667, 0.8333, 0.0714], ["N", 0.5, 0.0, 0.0714], ["N", 0.6667, 0.3333, 0.0714], ["N", 0.8333, 0.6667, 0.0714], ["N", 0.8333, 0.1667, 0.0714], ["Ga", 0.0, 0.5, 0.1146], ["Ga", 0.1667, 0.8333, 0.1146], ["Ga", 0.0, 0.0, 0.1146], ["Ga", 0.1667, 0.3333, 0.1146], ["Ga", 0.3333, 0.6667, 0.1146], ["Ga", 0.3333, 0.1667, 0.1146], ["Ga", 0.5, 0.5, 0.1146], ["Ga", 0.6667, 0.8333, 0.1146], ["Ga", 0.5, 0.0, 0.1146], ["Ga", 0.6667, 0.3333, 0.1146], ["Ga", 0.8333, 0.6667, 0.1146], ["Ga", 0.8333, 0.1667, 0.1146], ["N", 0.1667, 0.6667, 0.1288], ["N", 0.3333, 1.0, 0.1288], ["N", 0.1667, 0.1667, 0.1288], ["N", 0.3333, 0.5, 0.1288], ["N", 0.5, 0.8333, 0.1288], ["N", 0.5, 0.3333, 0.1288], ["N", 0.6667, 0.6667, 0.1288], ["N", 0.8333, 1.0, 0.1288], ["N", 0.6667, 0.1667, 0.1288], ["N", 0.8333, 0.5, 0.1288], ["N", 0.0, 0.8333, 0.1288], ["N", 1.0, 0.3333, 0.1288], ["Ga", 0.1667, 0.6667, 0.172], ["Ga", 0.3333, 1.0, 0.172], ["Ga", 0.1667, 0.1667, 0.172], ["Ga", 0.3333, 0.5, 0.172], ["Ga", 0.5, 0.8333, 0.172], ["Ga", 0.5, 0.3333, 0.172], ["Ga", 0.6667, 0.6667, 0.172], ["Ga", 0.8333, 1.0, 0.172], ["Ga", 0.6667, 0.1667, 0.172], ["Ga", 0.8333, 0.5, 0.172], ["Ga", 0.0, 0.8333, 0.172], ["Ga", 1.0, 0.3333, 0.172], ["N", 0.0, 0.5, 0.1861], ["N", 0.1667, 0.8333, 0.1861], ["N", 0.0, 0.0, 0.1861], ["N", 0.1667, 0.3333, 0.1861], ["N", 0.3333, 0.6667, 0.1861], ["N", 0.3333, 0.1667, 0.1861], ["N", 0.5, 0.5, 0.1861], ["N", 0.6667, 0.8333, 0.1861], ["N", 0.5, 0.0, 0.1861], ["N", 0.6667, 0.3333, 0.1861], ["N", 0.8333, 0.6667, 0.1861], ["N", 0.8333, 0.1667, 0.1861], ["Ga", 0.0, 0.5, 0.2293], ["Ga", 0.1667, 0.8333, 0.2293], ["Ga", 0.0, 0.0, 0.2293], ["Ga", 0.1667, 0.3333, 0.2293], ["Ga", 0.3333, 0.6667, 0.2293], ["Ga", 0.3333, 0.1667, 0.2293], ["Ga", 0.5, 0.5, 0.2293], ["Ga", 0.6667, 0.8333, 0.2293], ["Ga", 0.5, 0.0, 0.2293], ["Ga", 0.6667, 0.3333, 0.2293], ["Ga", 0.8333, 0.6667, 0.2293], ["Ga", 0.8333, 0.1667, 0.2293], ["N", 0.1667, 0.6667, 0.2434], ["N", 0.3333, 1.0, 0.2434], ["N", 0.1667, 0.1667, 0.2434], ["N", 0.3333, 0.5, 0.2434], ["N", 0.5, 0.8333, 0.2434], ["N", 0.5, 0.3333, 0.2434], ["N", 0.6667, 0.6667, 0.2434], ["N", 0.8333, 1.0, 0.2434], ["N", 0.6667, 0.1667, 0.2434], ["N", 0.8333, 0.5, 0.2434], ["N", 0.0, 0.8333, 0.2434], ["N", 1.0, 0.3333, 0.2434], ["H", 0.3333, 1.0, 0.2659], ["H", 0.1667, 0.1667, 0.2659], ["H", 0.3333, 0.5, 0.2659], ["H", 0.5, 0.8333, 0.2659], ["H", 0.6667, 0.6667, 0.2659], ["H", 0.6667, 0.1667, 0.2659], ["H", 0.8333, 0.5, 0.2659], ["H", 0.0, 0.8333, 0.2659], ["H", 1.0, 0.3333, 0.2659], ["O", 0.4697, 0.1633, 0.7762], ["O", 0.8214, 0.1539, 0.9568], ["Dy", 0.0575, 0.1413, 0.8205], ["O", 0.0071, 0.0266, 0.9609], ["O", 0.5057, 0.3203, 0.9016], ["Dy", 0.3901, 0.7921, 0.8704], ["O", 0.1914, 0.358, 0.9604], ["Dy", 0.3573, 0.1061, 0.8206], ["O", 0.5064, 0.4345, 0.7754], ["O", 0.2488, 0.4259, 0.8991], ["O", 0.7937, 0.8095, 0.7804], ["O", 0.1892, 0.082, 0.7862], ["O", 0.9991, 0.9806, 0.7136], ["O", 0.0133, 0.5228, 0.6589], ["Dy", 0.7628, 0.0918, 0.7454], ["O", 0.6534, 0.3175, 0.9564], ["O", 0.7559, 0.9779, 0.7052], ["O", 0.6999, 0.3441, 0.6624], ["O", 0.3283, 0.814, 0.7156], ["O", 0.2284, 0.3568, 0.7835], ["Dy", 0.5318, 0.8649, 0.6913], ["O", 0.8509, 0.6473, 0.9583], ["Dy", 0.0318, 0.6503, 0.9313], ["O", 0.8346, 0.3115, 0.7727], ["O", 0.9405, 0.2951, 0.8988], ["O", 0.8398, 0.7061, 0.6589], ["Dy", 0.2957, 0.262, 0.8814], ["O", 0.7278, 0.7048, 0.7122], ["Dy", 0.6606, 0.8439, 0.8152], ["Dy", 0.0015, 0.9412, 0.7607], ["O", 0.9644, 0.4547, 0.9571], ["Hf", 0.1436, 0.8768, 0.8716], ["O", 0.8207, 0.4709, 0.9064], ["O", 0.6612, 0.6569, 0.8288], ["O", 0.1749, 0.8191, 0.6577], ["Dy", 0.3239, 0.2626, 0.7547], ["O", 0.058, 0.752, 0.7135], ["Hf", 0.176, 0.6791, 0.6857], ["O", 0.4821, 0.7786, 0.9111], ["O", 0.1486, 0.5874, 0.7671], ["O", 0.6564, 0.8202, 0.9615], ["Dy", 0.7698, 0.1074, 0.8689], ["Dy", 0.6516, 0.424, 0.8649], ["O", 0.0731, 0.5151, 0.7136], ["O", 0.5108, 0.9948, 0.9589], ["Hf", 0.6337, 0.9394, 0.934], ["Dy", 0.0263, 0.1792, 0.6888], ["O", 0.4379, 0.6381, 0.7233], ["Dy", 0.6642, 0.5165, 0.9331], ["Dy", 0.6977, 0.5279, 0.6867], ["O", 0.5486, 0.9106, 0.7485], ["O", 0.3152, 0.0723, 0.7217], ["Dy", 0.499, 0.1911, 0.687], ["Hf", 0.4211, 0.0076, 0.748], ["Dy", 0.6567, 0.3572, 0.7583], ["Hf", 0.8861, 0.369, 0.6868], ["O", 0.4998, 0.5077, 0.9599], ["Hf", 0.8426, 0.3469, 0.8179], ["Hf", 0.9834, 0.6118, 0.7447], ["Dy", 0.1681, 0.7102, 0.8126], ["Dy", 0.1565, 0.9635, 0.687], ["Dy", 0.8237, 0.8204, 0.8795], ["O", 0.6968, 0.2527, 0.8481], ["Dy", 0.3558, 0.4672, 0.6895], ["O", 0.4772, 0.6785, 0.7847], ["O", 0.1792, 0.3431, 0.6601], ["O", 0.5169, 0.4898, 0.6593], ["O", 0.1418, 0.8345, 0.9592], ["O", 0.2, 0.3081, 0.7213], ["O", 0.316, 0.1443, 0.6607], ["O", 0.9482, 0.1133, 0.7702], ["O", 0.9701, 0.7616, 0.8412], ["O", 0.6524, 0.1278, 0.909], ["Dy", 0.4713, 0.1362, 0.93], ["O", 0.3059, 0.6223, 0.838], ["O", 0.1792, 0.0626, 0.849], ["O", 0.2942, 0.8972, 0.8407], ["O", 0.2858, 0.0058, 0.902], ["O", 0.6022, 0.1538, 0.726], ["O", 0.8548, 0.9671, 0.8401], ["O", 0.7934, 0.5842, 0.7606], ["O", 0.009, 0.5157, 0.8307], ["O", 0.8127, 0.4546, 0.7169], ["O", 0.9352, 0.2444, 0.8345], ["O", 0.2724, 0.6581, 0.9606], ["Hf", 0.8325, 0.6703, 0.8075], ["O", 0.5143, 0.3792, 0.7161], ["Dy", 0.1127, 0.4392, 0.865], ["Dy", 0.3932, 0.4781, 0.817], ["O", 0.3346, 0.6642, 0.6641], ["O", 0.9987, 0.001, 0.6585], ["O", 0.5831, 0.9288, 0.847], ["O", 0.5072, 0.0135, 0.6629], ["O", 0.6754, 0.6115, 0.89], ["Dy", 0.6134, 0.635, 0.7535], ["Dy", 0.0305, 0.2129, 0.9334], ["Dy", 0.3591, 0.5593, 0.9368], ["O", 0.9182, 0.2539, 0.7172], ["O", 0.1147, 0.1161, 0.9063], ["O", 0.001, 0.8257, 0.9051], ["O", 0.8724, 0.2122, 0.66], ["O", 0.7472, 0.4659, 0.8127], ["O", 0.7859, 0.9692, 0.9032], ["Dy", 0.0725, 0.3556, 0.7556], ["O", 0.1613, 0.7053, 0.8855], ["O", 0.026, 0.7506, 0.7802], ["Hf", 0.133, 0.989, 0.9366], ["O", 0.4474, 0.3197, 0.8397], ["Hf", 0.8099, 0.3121, 0.93], ["Hf", 0.3636, 0.7139, 0.756], ["Hf", 0.8206, 0.8577, 0.6841], ["O", 0.6563, 0.8235, 0.6583], ["O", 0.3084, 0.1324, 0.9587], ["O", 0.3284, 0.8571, 0.7784], ["O", 0.2074, 0.3293, 0.8438]]}, "definitions": "The barrier for holes is the channel's valence edge less the insulator's, and that for electrons is the insulator's conduction edge less the channel's. By our own rule, the glass's valence edge passes over one filled level for every 20 anions, which in oxides usually puts it 0.2 to 0.7 eV under the highest, and with nitrogen can put it further. Its conduction edge passes over up to as many empty levels that are spread over fewer than ten atoms.", "run_times": ["r²SCAN and HSE06 on the channel's crystal in our DFT code (4 atoms): 11 s on 16 vCPUs (Intel Xeon).", "melt, quench and vibrations of the glass with PET-MAD, 6 runs (98 atoms): 1,525 to 2,389 s each on 4 vCPUs (AMD EPYC).", "r²SCAN relaxation of the glass in our DFT code, 6 runs (98 atoms): 122 to 829 s each on 16 vCPUs (AMD EPYC).", "levels of the glass in our DFT code, once with HSE06 and twice with dielectric-dependent PBE0, 6 runs (98 atoms): 315 to 816 s each on 16 vCPUs (AMD EPYC, Intel Xeon).", "melt and quench of the insulator on the channel with PET-MAD, 10 runs (283 atoms): 979 to 1,652 s each on 16 vCPUs (AMD EPYC, Intel Xeon).", "r²SCAN relaxation of the stack in our DFT code, 10 runs (373 atoms): 483 to 778 s each on 16 vCPUs (Intel Xeon)."]}